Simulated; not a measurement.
{"formula": "TaNb2W3Mo6", "space_group": "Immm", "property": "electric field gradients and quadrupole couplings", "method": {"name": "r²SCAN", "program": "dft", "known_error": "In our tests on 74 crystals, 83 quadrupole couplings of various elements lay typically 10% from the measured ones, and within 25% four times in five, though small ones can be far off."}, "notes": ["The gradients are for atoms at rest. Vzz is the tensor's principal value of largest size. A coupling is the size of eQVzz/h, for the isotope's tabulated quadrupole moment Q (Stone, IAEA, INDC(NDS)-0833, 2021). A site's number counts its element's sites in the structure's order.", "Spin–orbit coupling is left out, which can move the gradients at and beside Ta and W. In our tests it moved some heavy elements' by next to nothing, and Bi's in Bi₂Se₃ by over half."], "caution": "Some of these results are doubtful; see the notes after them.", "values": {"sites": {"Ta": {"Vzz_1e21_V_per_m2": null}, "Nb": {"Vzz_1e21_V_per_m2": 0.17, "asymmetry": 0.06, "Vzz_axis": "along b", "isotope": "93Nb", "quadrupole_coupling_size_MHz": 1.3, "highest_NQR_line_MHz": 0.217}, "W1": {"Vzz_1e21_V_per_m2": null}, "W2": {"Vzz_1e21_V_per_m2": null}, "Mo1": {"Vzz_1e21_V_per_m2": 0.78, "asymmetry": 0.69, "isotope": "95Mo", "quadrupole_coupling_size_MHz": 0.413, "highest_NQR_line_MHz": 0.115}, "Mo2": {"Vzz_1e21_V_per_m2": -0.68, "asymmetry": 0.03, "isotope": "95Mo", "quadrupole_coupling_size_MHz": 0.362, "highest_NQR_line_MHz": 0.108}}}, "structure": {"cell": {"a": 4.505, "b": 6.377, "c": 13.515}, "sites": [["Ta", "2a", 0, 0, 0], ["Nb", "4i", 0, 0, 0.3331], ["W", "2d", 0.5, 0, 0.5], ["W", "4j", 0.5, 0, 0.1659], ["Mo", "4h", 0, 0.2494, 0.5], ["Mo", "8l", 0, 0.2503, 0.1669]], "relaxed_in": "r²SCAN", "starting_structure": "a calculated one from the Alexandria database"}, "ground_state": {"method": "r²SCAN", "program": "dft", "energy_above_hull_meV_per_atom": 2, "magnetic_order": "none"}, "notes_on_the_results": {"notes": ["In 10²¹ V/m², Vzz comes out as −0.4 (asymmetry 0.03) at Ta, +0.56 (asymmetry 0.42) at W1 and +0.17 (asymmetry 0.61) at W2. That isn't given as a value, since it changes much with the k-points.", "At Nb, a coarser mesh of k-points changes the gradient by 12%.", "By Löwdin's projections, Nb's d orbitals hold 4.29 electrons, and dxy + dx²−y² − (dxz + dyz)/2 − dz² is 0.00, with z along the axis of Vzz. These counts move charge from anions to cations, so they compare only between sites with like neighbours, and to about 0.03 electron. A positive imbalance makes Vzz more positive, but uneven p orbitals, which aren't counted, often outweigh it.", "At Mo1 and Mo2, a coarser mesh of k-points may change the gradient by up to a quarter, or by 0.04 × 10²¹ V/m² where it is small."]}, "run_times": {"this_property": ["r²SCAN single point with electric field gradients, 2 runs (12 atoms): 10 s (480 k-points) and 18 s (960 k-points) on 16 vCPUs (AMD EPYC).", "r²SCAN single point (12 atoms, 480 k-points): 10 s on 16 vCPUs (AMD EPYC).", "Together these used 10 vCPU-minutes."]}}